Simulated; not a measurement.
{"material": "amorphous Ge₂₂In₁₃Se₆₅", "nominal_atomic_percent": {"Ge": 22.0, "In": 13.0, "Se": 65.0}, "how_its_cells_were_made": "A learned potential (a NEP) cooled 6 melts of about 100 atoms (starting temperature 1200 K) at 0.7 K/ps, under 0.3 GPa, and another, PET-MAD, annealed them. VASP, in r²SCAN+rVV10 without spin, then relaxed each glass's atoms and volume at 0 K. The melts were cooled under a load, which was chosen to bring six trial glasses near their measured densities. So fast a quench leaves more disorder than a real glass has, and the composition may really crystallise or unmix.", "cell": "Number 3 of 6. One cell's values scatter about the glass's.", "atoms_in_the_cell": {"Ge": 22, "In": 14, "Se": 66}, "structure": {"method": "A learned potential's quench, last relaxed in r²SCAN+rVV10 by our DFT code.", "cubic_cell_side_angstrom": 14.259, "positions_angstrom": {"Ge": [[7.75, 10.11, 4.56], [2.41, 8.08, 7.81], [9.13, 12.69, 2.43], [4.75, 5.9, 9.62], [0.17, 8.57, 1.9], [12.03, 3.47, 11.0], [8.81, 1.64, 11.98], [3.61, 2.23, 3.76], [11.68, 3.35, 6.39], [11.55, 6.85, 10.95], [8.83, 9.06, 12.14], [5.6, 11.53, 2.0], [10.21, 0.91, 8.45], [11.63, 13.99, 13.71], [0.44, 10.81, 6.46], [6.08, 4.49, 2.05], [2.83, 11.27, 0.42], [1.82, 0.97, 10.24], [3.89, 5.9, 13.53], [0.28, 1.68, 12.71], [7.09, 2.91, 8.98], [12.61, 10.45, 9.57]], "In": [[2.19, 13.7, 5.15], [13.0, 9.85, 13.06], [3.93, 1.44, 7.95], [12.69, 13.93, 5.83], [0.19, 2.74, 4.48], [1.98, 5.43, 2.4], [7.99, 5.65, 12.45], [8.66, 6.49, 3.86], [4.43, 9.14, 11.25], [12.42, 5.99, 3.98], [8.05, 1.49, 0.87], [8.91, 10.68, 8.52], [5.27, 9.63, 7.46], [11.27, 7.24, 0.84]], "Se": [[1.97, 7.9, 3.18], [8.5, 2.06, 7.19], [11.73, 1.83, 4.5], [5.63, 12.09, 8.08], [0.05, 11.79, 8.63], [2.41, 6.13, 9.19], [2.87, 4.24, 4.67], [11.36, 12.98, 1.72], [0.38, 10.84, 0.98], [7.76, 8.92, 6.63], [10.47, 9.49, 13.96], [12.27, 5.37, 9.37], [13.81, 7.32, 14.24], [5.87, 11.58, 4.35], [7.55, 8.54, 2.82], [2.3, 4.41, 0.05], [4.59, 0.77, 5.44], [2.61, 11.22, 5.6], [13.83, 0.4, 10.82], [10.45, 6.82, 5.79], [13.48, 8.43, 10.83], [9.66, 4.62, 6.53], [12.4, 8.56, 3.16], [8.07, 10.97, 11.04], [7.85, 4.15, 0.52], [2.96, 9.95, 9.14], [8.16, 0.46, 3.19], [12.03, 11.73, 11.47], [5.83, 1.17, 9.72], [6.08, 7.86, 9.68], [6.88, 0.77, 12.94], [4.95, 2.4, 1.81], [11.18, 9.61, 7.94], [9.39, 7.59, 10.31], [10.84, 5.58, 12.89], [4.91, 11.56, 11.95], [9.75, 11.33, 4.29], [5.19, 4.77, 11.75], [2.62, 1.35, 12.46], [10.36, 2.04, 13.76], [7.21, 7.93, 13.42], [7.65, 11.74, 0.79], [3.89, 13.12, 1.52], [5.91, 4.66, 7.88], [2.58, 11.7, 12.38], [14.16, 3.93, 12.03], [2.9, 13.55, 9.05], [9.68, 14.25, 10.54], [8.74, 3.71, 10.62], [13.63, 0.78, 0.43], [10.82, 13.19, 7.42], [2.81, 7.84, 12.79], [4.03, 7.79, 6.14], [13.35, 11.69, 4.7], [13.56, 4.77, 6.15], [4.43, 9.67, 1.08], [0.22, 8.42, 6.84], [1.71, 0.99, 2.96], [0.6, 0.94, 6.57], [5.06, 6.47, 1.32], [7.79, 12.66, 7.34], [6.89, 4.6, 4.23], [2.13, 2.96, 8.98], [12.22, 2.2, 8.42], [10.43, 5.28, 2.31], [13.85, 4.33, 2.41]]}}, "density": {"method": "The volume that VASP's r²SCAN+rVV10 gave after the learned potential's quench.", "known_error": "It was about 4% under the measured density in 32 chalcogenide glasses and films.", "g_per_cm3": 4.82}, "thermal_conductivity": {"method": "Calculated by the harmonic theory of Allen and Feldman, in r²SCAN+rVV10 without spin, by our plane-wave PAW DFT code. That relaxed the cell's atoms again at its volume, to 0.003 eV/Å, and found its force constants by perturbation theory, at 300 eV and Γ. They were interpolated to 4×4×4 wavevectors, with the long-ranged forces of the Born charges. A mode's diffusivity sums its couplings to the others by the heat flux, and we gave that sum's delta function a Gaussian's standard deviation of 0.4 meV, which is four spacings of the lower half of the modes. The modes have Bose–Einstein statistics, and the structure is frozen at every temperature. Anharmonicity, the long free paths of sound waves, any electrons' heat and a film's interfaces are left out.", "known_error": "It usually reads low, and it failed its check on changes. For about 35 chalcogenide glasses and films at room temperature, it gave a median of about 0.75 of the measured value, and 0.6 to 1.15 for eight in ten. Most bulk selenides read about 0.7, as did Ge₂Sb₂Te₅, the best-measured film, while one laboratory's films and two Te-rich glasses mostly read high. It followed the changes among bulk Ge–Ga–Se glasses, but among like tellurides it did worse than assuming none. Other temperatures are unchecked, and many such glasses soften or crystallise below 600 K.", "at_300_k_w_per_m_k": 0.165, "along_x_y_and_z_at_300_k_w_per_m_k": [0.174, 0.162, 0.158], "by_temperature_w_per_m_k": {"100 K": 0.146, "150 K": 0.156, "200 K": 0.161, "250 K": 0.163, "300 K": 0.165, "400 K": 0.166, "500 K": 0.167, "600 K": 0.167}}, "dielectric_response": {"method": "Perturbation theory in r²SCAN+rVV10 by our DFT code, on one shifted k-point, with the ions' part from the harmonic modes at Γ. One soft mode can dominate that part in a cell.", "known_error": "These weren't checked against measurements, and defect levels in a quenched cell's gap can inflate them. In 99 chalcogenide cells the electronic constant was a median 6% above that of a method in VASP, and the static one 9%.", "electronic_dielectric_constant": 7.38, "static_dielectric_constant": 14.2, "mean_born_charges_e": {"Ge": 2.48, "In": 2.92, "Se": -1.44}}, "run_times": ["r²SCAN+rVV10 relaxation, perturbation theory with a field and Allen–Feldman sums in our DFT code (102 atoms): 1,048 s on 16 vCPUs (AMD EPYC)."]}